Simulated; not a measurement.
{"formula": "BaSr4O5", "space_group": "C2/m", "property": "infrared spectrum", "method": {"name": "r²SCAN, from the harmonic vibrations at Γ and the Born charges", "program": "dft", "known_error": "In our tests of r²SCAN on 200 measured infrared and Raman lines of 41 crystals, half of the frequencies were within 1.6% and nine in ten within 7%, soft ones worst, but no intensity was compared with a measurement."}, "notes": ["By symmetry, the optical modes are 8Ag + 4Bg, seen in Raman spectra alone; and 5Au + 10Bu, seen in infrared spectra alone.", "Only a few kinds of bond are examined in naming a mode's motion, so it may also stretch others.", "The lines are at their harmonic, transverse frequencies. Stability away from Γ wasn't calculated. Intensities are areas, averaged over directions and for a mole of the formula as it's written. A relative one has the largest as 100, and is null where symmetry forbids the line. Brackets give the direction of the field that is absorbed. Only the main shares of the kinetic energy are given.", "The remaining notes are on the crystal's structure and ground state.", "The gap in r²SCAN is typically 20 to 30% too narrow, by our tests."], "caution": "Some of these results are doubtful; see the notes after them.", "values": {"infrared_active_lines": 15, "strongest_line_cm-1": 183, "its_intensity_km_per_mol": 1726, "total_intensity_km_per_mol": 6563, "highest_polar_longitudinal_frequency_cm-1": 465, "lines": [{"frequency_cm-1": 78, "symmetry": "Au (∥ b)", "relative_intensity": 2, "raman_active": false, "kinetic_energy": "Ba 73%, Sr 23%"}, {"frequency_cm-1": 97, "symmetry": "Bu (⊥ b)", "relative_intensity": 0, "raman_active": false, "kinetic_energy": "Sr 50%, Ba 48%"}, {"frequency_cm-1": 105, "symmetry": "Bg", "relative_intensity": null, "raman_active": true, "kinetic_energy": "Sr 99%"}, {"frequency_cm-1": 106, "symmetry": "Au (∥ b)", "relative_intensity": 0, "raman_active": false, "kinetic_energy": "Sr 96%"}, {"frequency_cm-1": 108, "symmetry": "Bg", "relative_intensity": null, "raman_active": true, "kinetic_energy": "Sr 98%"}, {"frequency_cm-1": 116, "symmetry": "Ag", "relative_intensity": null, "raman_active": true, "kinetic_energy": "Sr 98%"}, {"frequency_cm-1": 117, "symmetry": "Bu (⊥ b)", "relative_intensity": 0, "raman_active": false, "kinetic_energy": "Ba 54%, Sr 45%"}, {"frequency_cm-1": 132, "symmetry": "Ag", "relative_intensity": null, "raman_active": true, "kinetic_energy": "Sr 99%"}, {"frequency_cm-1": 167, "symmetry": "Bu (⊥ b)", "relative_intensity": 62, "raman_active": false, "kinetic_energy": "O 57%, Sr 30%", "motion": "stretches Sr–O"}, {"frequency_cm-1": 168, "symmetry": "Bu (⊥ b)", "relative_intensity": 32, "raman_active": false, "kinetic_energy": "Sr 49%, O 37%"}, {"frequency_cm-1": 176, "symmetry": "Ag", "relative_intensity": null, "raman_active": true, "kinetic_energy": "Sr 91%"}, {"frequency_cm-1": 182, "symmetry": "Bu (⊥ b)", "relative_intensity": 42, "raman_active": false, "kinetic_energy": "Sr 53%, O 30%, Ba 17%"}, {"frequency_cm-1": 183, "symmetry": "Au (∥ b)", "relative_intensity": 100, "raman_active": false, "kinetic_energy": "O 84%, Sr 16%", "motion": "stretches Sr–O"}, {"frequency_cm-1": 197, "symmetry": "Bu (⊥ b)", "relative_intensity": 80, "raman_active": false, "kinetic_energy": "O 56%, Sr 39%", "motion": "stretches Sr–O"}, {"frequency_cm-1": 201, "symmetry": "Ag", "relative_intensity": null, "raman_active": true, "kinetic_energy": "Sr 95%"}, {"frequency_cm-1": 215, "symmetry": "Bg", "relative_intensity": null, "raman_active": true, "kinetic_energy": "O 98%", "motion": "stretches Sr–O"}, {"frequency_cm-1": 246, "symmetry": "Ag", "relative_intensity": null, "raman_active": true, "kinetic_energy": "O 94%", "motion": "stretches Sr–O"}, {"frequency_cm-1": 247, "symmetry": "Au (∥ b)", "relative_intensity": 19, "raman_active": false, "kinetic_energy": "O 96%"}, {"frequency_cm-1": 250, "symmetry": "Au (∥ b)", "relative_intensity": 5, "raman_active": false, "kinetic_energy": "O 99%", "motion": "stretches Sr–O"}, {"frequency_cm-1": 252, "symmetry": "Bu (⊥ b)", "relative_intensity": 21, "raman_active": false, "kinetic_energy": "O 96%", "motion": "stretches Sr–O"}, {"frequency_cm-1": 268, "symmetry": "Ag", "relative_intensity": null, "raman_active": true, "kinetic_energy": "O 95%", "motion": "stretches Sr–O"}, {"frequency_cm-1": 270, "symmetry": "Bu (⊥ b)", "relative_intensity": 11, "raman_active": false, "kinetic_energy": "O 99%", "motion": "stretches Sr–O"}, {"frequency_cm-1": 279, "symmetry": "Bg", "relative_intensity": null, "raman_active": true, "kinetic_energy": "O 99%"}, {"frequency_cm-1": 379, "symmetry": "Bu (⊥ b)", "relative_intensity": 3, "raman_active": false, "kinetic_energy": "O 97%", "motion": "stretches Sr–O"}, {"frequency_cm-1": 382, "symmetry": "Ag", "relative_intensity": null, "raman_active": true, "kinetic_energy": "O 98%", "motion": "stretches Sr–O"}, {"frequency_cm-1": 390, "symmetry": "Bu (⊥ b)", "relative_intensity": 2, "raman_active": false, "kinetic_energy": "O 97%", "motion": "stretches Sr–O"}, {"frequency_cm-1": 411, "symmetry": "Ag", "relative_intensity": null, "raman_active": true, "kinetic_energy": "O 97%", "motion": "stretches Ba–O and Sr–O"}]}, "structure": {"cell": {"a": 12.295, "b": 3.698, "c": 9.095, "beta": 119.55}, "sites": [["Ba", "2a", 0, 0, 0], ["Sr", "4i", 0.1982, 0, 0.7963], ["Sr", "4i", 0.399, 0, 0.5952], ["O", "2c", 0, 0, 0.5], ["O", "4i", 0.2038, 0, 0.309], ["O", "4i", 0.3943, 0, 0.108]], "relaxed_in": "r²SCAN", "starting_structure": "a calculated one from the Alexandria database"}, "ground_state": {"method": "r²SCAN", "program": "dft", "energy_above_hull_meV_per_atom": 17, "magnetic_order": "none"}, "notes_on_the_results": {"notes": ["The second strongest line, at 197 cm⁻¹, is 80% as strong as the strongest, so a small error could make them change places.", "The Born charges, as means over directions and each element's atoms, are 2.70 for Ba, 2.42 for Sr and −2.48 for O."]}, "run_times": {"this_property": ["r²SCAN DFPT Γ-point phonons, permittivity and Born charges with their ground state (10 atoms, 54 k-points, further k-points of its own for the field's response): 22 s on 16 vCPUs (AMD EPYC)."]}}